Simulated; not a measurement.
{"formula": "NaLiGe2Cl6", "space_group": "R3", "property": "orbital make-up of the electronic states", "method": {"name": "r²SCAN+rVV10, with Löwdin's projections of the states", "program": "our DFT code", "known_error": "In our tests on 61 crystals, our DFT code and VASP agreed within 0.05 eV on a centre and 1 point on a share nine times in ten, but another choice of orbitals often changes a share by 10 to 60% of itself, and typically moves a centre by 0.1 eV, or by 0.3 for an early metal's d and 0.7 for a metal's p."}, "notes": ["Our DFT code projects the states on free atoms' orbitals, made orthogonal by Löwdin's method, and our own script averages over energy, so counts and shares are approximate.", "A shell's centre is the mean energy of the middle 80% of its filled states, over all its element's atoms, and its marks are the means around their 10% and 90% points. Its count includes its share of the bonds, so a formally empty shell has one too.", "Energies are from the valence-band top, and states are counted down to −17 eV. A shell may have gaps between its marks, so its centre is a mean and needn't be a level. Weight in a distant band can pull a mark far out, and the centre too.", "The shares of the highest filled and the lowest empty state are means over any states that are degenerate with them. Those within 0.3 eV can differ, since a flatter band nearby can outweigh that state.", "The rest of the states lies in shells that aren't named, such as most elements' outer s, or in no orbital, as between the atoms. Most metals' empty p shells aren't projected on, so their neighbours' counts and shares take in part of that weight.", "The remaining notes are on the crystal's structure and ground state.", "The gap of a halide in r²SCAN+rVV10 is typically 25 to 35% too narrow, by our tests."], "values": {"filled_shells": {"Ge 4s": {"electrons_per_atom": 1.9, "centre_eV": -5.33, "lower_mark_eV": -10.0, "upper_mark_eV": -0.4}, "Ge 4p": {"electrons_per_atom": 1.6, "centre_eV": null, "lower_mark_eV": null, "upper_mark_eV": -0.6}, "Cl 3p": {"electrons_per_atom": 5.5, "centre_eV": -2.33, "lower_mark_eV": -4.1, "upper_mark_eV": -1.1}}, "shares_within_0.3_eV_of_the_valence_band_top_percent": {"Cl 3p": 57, "Ge 4s": 28, "Ge 4p": 14, "the rest": 1}, "shares_within_0.3_eV_of_the_conduction_band_bottom_percent": {"Ge 4p": 73, "Cl 3p": 13, "the rest": 13}, "shares_of_the_highest_filled_state_percent": {"Cl 3p": 55, "Ge 4s": 28, "Ge 4p": 16, "the rest": 1}, "shares_of_the_lowest_empty_state_percent": {"Ge 4p": 74, "Cl 3p": 12, "the rest": 14}}, "structure": {"cell": {"a": 6.87, "c": 19.2}, "sites": [["Na", "3a", 0, 0, 0], ["Li", "3a", 0, 0, 0.4973], ["Ge", "3a", 0, 0, 0.1739], ["Ge", "3a", 0, 0, 0.668], ["Cl", "9b", 0.02, 0.4127, 0.7695], ["Cl", "9b", 0.0335, 0.6209, 0.262]], "relaxed_in": "r²SCAN+rVV10", "starting_structure": "a calculated one from the Alexandria database"}, "ground_state": {"method": "r²SCAN+rVV10", "program": "our DFT code", "energy_above_hull_meV_per_atom": 30, "magnetic_order": "none"}, "notes_on_the_results": {"notes": ["Part of Ge 4p lies far down, among the s bands, which pull its lower mark down to −14.7 eV, and can pull its centre too, which comes out at −4.34 eV, so neither is given as a value."]}, "run_times": {"this_property": ["Our DFT code, r²SCAN+rVV10 single point with density of states (10 atoms, 5×5×5 k-mesh, 10×10×10 k-mesh for the density of states): 33 s on 16 vCPUs (Intel Xeon)."]}}